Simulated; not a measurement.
{"formula": "Cd4TeSe3", "space_group": "P-43m", "property": "band gap under pressure", "method": {"name": "r²SCAN+rVV10, from cells of slightly less and more volume with the shape and atoms relaxed, at 0 K", "program": "dft", "known_error": "In our tests of r²SCAN on nine mostly stiff crystals without moments, the gap's dE/d ln V was on average 1.0 eV from the measured one and its dE/dP 7 meV per GPa, though a soft crystal's error per GPa can be many times that."}, "notes": ["The slopes leave out spin–orbit coupling, which can change them.", "The remaining notes are on the crystal's structure and ground state.", "Without spin–orbit coupling, a narrow gap in r²SCAN+rVV10 of a compound of Sb, Te, Hg or Tl can be too wide as well as too narrow.", "With spin–orbit coupling a gap in r²SCAN+rVV10 is usually too narrow, so it needn't be nearer the real one than the gap without."], "values": {"gap_slope_with_pressure_meV_per_GPa": 38.2, "gap_slope_with_log_volume_eV": -1.94, "least_direct_gap_slope_with_log_volume_eV": -1.94, "hydrostatic_bulk_modulus_GPa": 50.8}, "structure": {"cell": {"a": 6.206}, "sites": [["Cd", "4e", 0.2589, 0.2589, 0.2589], ["Te", "1a", 0, 0, 0], ["Se", "3c", 0, 0.5, 0.5]], "relaxed_in": "r²SCAN+rVV10", "starting_structure": "an ordered model of a disordered alloy, made by putting other elements into a structure from the Materials Project or the Crystallography Open Database and relaxing it with the learned potential PET-OMat"}, "ground_state": {"method": "r²SCAN+rVV10", "program": "dft", "energy_above_hull_meV_per_atom": 11, "band_gap_eV": 0.93, "band_gap_with_spin_orbit_eV": 0.77, "magnetic_order": "none"}, "notes_on_the_results": {"notes": ["With 2% less and more volume (steps of 0.02 in ln V), and the shape and atoms relaxed, the pressure changes by +1.06 and −0.97 GPa, which is a bulk modulus of 50.8 GPa.", "The r²SCAN+rVV10 gap changes by +38 meV when squeezed and by −40 meV when stretched, so dE/d ln V is −1.94 eV and dE/dP is 38.2 meV per GPa.", "The gap stays direct, so the least direct gap has nearly the same slope."]}, "run_times": {"this_property": ["r²SCAN+rVV10 relaxation in a fixed cell, 3 runs (8 atoms, 256 k-points): from 8 s to 10 s (both of those: 2 steps) on 16 vCPUs, summing to 28 s.", "r²SCAN+rVV10 single point with band energies, 3 runs (8 atoms, 5×5×5 k-mesh, bands at 26 k-points): 12 to 14 s each on 4 vCPUs (AMD EPYC), summing to 39 s.", "Together these used 10 vCPU-minutes."]}}